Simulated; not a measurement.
{"formula": "Ni3Ga2S2", "space_group": "R-3m", "property": "electric field gradients and quadrupole couplings", "method": {"name": "r²SCAN", "program": "our DFT code", "known_error": "In our tests on 74 crystals, none a known magnet or with a U, 83 quadrupole couplings lay typically 10% from the measured ones, but small ones can be far off, and in four salts with nearly degenerate d orbitals Fe's Mössbauer splittings were mostly 1.6 to 3 times too large."}, "notes": ["The gradients are for atoms at rest. Vzz is the tensor's principal value of largest size. A coupling is the size of eQVzz/h, for the isotope's tabulated quadrupole moment Q (Stone, IAEA, INDC(NDS)-0833, 2021). A site's number counts its element's sites in the structure's order.", "The gradient at Ni is less sure than the known error says. In our repeats of gradients over 0.3 × 10²¹ V/m² that passed our other checks, our DFT code's and VASP's sizes differed by over a quarter at 17 of 48 sites of Ni and 12 of 44 of Ir, against 4% of all others.", "The gradients are those of the magnetic state, whose order, uneven filling of the orbitals or slight distortion can give a site a gradient or an asymmetry that the structure's symmetry forbids. Where it makes a site's atoms differ, the largest is given. An NQR line leaves out the hyperfine field of that order, which would split it."], "caution": "Some of these results are doubtful; see the notes after them.", "values": {"sites": {"Ni": {"Vzz_1e21_V_per_m2": 2.87, "asymmetry": 0.08, "isotope": "61Ni", "quadrupole_coupling_size_MHz": 11.2, "highest_NQR_line_MHz": 5.62}, "Ga1": {"Vzz_1e21_V_per_m2": -14.0, "asymmetry": 0.0, "Vzz_axis": "along c", "isotope": "69Ga", "quadrupole_coupling_size_MHz": 58.0, "highest_NQR_line_MHz": 29.0}, "Ga2": {"Vzz_1e21_V_per_m2": 12.7, "asymmetry": 0.0, "Vzz_axis": "along c (towards a neighbouring S)", "isotope": "69Ga", "quadrupole_coupling_size_MHz": 52.6, "highest_NQR_line_MHz": 26.3}, "S": {"Vzz_1e21_V_per_m2": -2.24, "asymmetry": 0.0, "isotope": "33S", "quadrupole_coupling_size_MHz": 3.75, "highest_NQR_line_MHz": 1.88}}}, "structure": {"cell": {"a": 5.171, "c": 12.829}, "sites": [["Ni", "9d", 0.5, 0, 0.5], ["Ga", "3a", 0, 0, 0], ["Ga", "3b", 0, 0, 0.5], ["S", "6c", 0, 0, 0.2858]], "relaxed_in": "r²SCAN", "starting_structure": "a calculated one from the Alexandria database"}, "ground_state": {"method": "r²SCAN", "program": "our DFT code", "energy_above_hull_meV_per_atom": 106, "magnetic_order": "ferromagnetic", "kind_of_order_is_decided_in_this_method": false}, "notes_on_the_results": {"notes": ["By Löwdin's projections, Ga1's p orbital along the axis of Vzz holds 0.91 electrons, and the two across it 0.54 each on average; Ga2's p orbital along the axis of Vzz holds 0.47 electrons, and the two across it 0.78 each on average. These counts move charge from anions to cations, so they compare only between sites with like neighbours, and to about 0.03 electron. In our tests such counts followed large changes of a gradient, but not always those of about 10%.", "At Ni and S, a coarser mesh of k-points may change the gradient by up to a quarter, or by 0.04 × 10²¹ V/m² where it is small.", "The remaining notes are on the crystal's structure and ground state.", "The magnetic order is undecided, since the lowest states are too close to rank with confidence. DFT often gives a metal weak moments that the real one lacks, so this one's may not be real."]}, "run_times": {"this_property": ["Our DFT code, r²SCAN single point with electric field gradients, 2 runs (7 atoms, spin-polarised): 32 s (12×12×12 k-mesh) and 58 s (16×16×16 k-mesh) on 16 vCPUs (AMD EPYC).", "Our DFT code, r²SCAN single point (7 atoms, 1,024 k-points, spin-polarised): 99 s on 4 vCPUs (AMD EPYC).", "Together these used 31 vCPU-minutes."]}}